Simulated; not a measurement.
{"formula": "Ba2AlSbAs", "space_group": "P2_1/m", "property": "Mössbauer parameters", "of": {"nucleus": "121Sb"}, "method": {"name": "r²SCAN+rVV10", "program": "dft", "known_error": "In our tests its isomer shifts missed 16 measured ones by 0.5 mm/s on average, and its quadrupole couplings missed 83 measured ones of various elements, three of them Sb's, by 10% in the median."}, "notes": ["The parameters are for atoms at rest. Velocities are for the γ ray of 37.13 keV. The coupling is eQVzz, for the ground level's tabulated quadrupole moment Q of −543 mb (Stone, IAEA, INDC(NDS)-0833, 2021).", "The isomer shift is against InSb, from the density at the nucleus by a straight line that is fitted to the measured shifts of 16 sites. In our tests that line put InSb itself at +0.47 mm/s, and not at zero. How well it ranks similar crystals hasn't been tested.", "Spin–orbit coupling is left out, which can move the gradients at and beside Sb. In our tests it moved some heavy elements' by next to nothing, and Bi's in Bi₂Se₃ by over half."], "structure": {"cell": {"a": 7.723, "b": 4.564, "c": 10.414, "beta": 107.51}, "sites": [["Ba", "2e", 0.2067, 0.25, 0.3997], ["Ba", "2e", 0.2468, 0.25, 0.9775], ["Al", "2e", 0.5151, 0.25, 0.7372], ["Sb", "2e", 0.6823, 0.25, 0.298], ["As", "2e", 0.8335, 0.25, 0.8258]], "relaxed_in": "r²SCAN+rVV10", "starting_structure": "a calculated one from the Alexandria database"}, "values": {"sites": {"Sb": {"isomer_shift_mm_per_s": 0.64, "quadrupole_coupling_mm_per_s": -6.16, "Vzz_1e21_V_per_m2": 14.0, "asymmetry": 0.5, "Vzz_axis": "along b"}}}, "ground_state": {"method": "r²SCAN+rVV10", "program": "dft", "energy_above_hull_meV_per_atom": 121, "magnetic_order": "none"}, "notes_on_the_results": {"notes": ["By Löwdin's projections, Sb's valence shell holds 1.52 s and 3.72 p electrons, of which the p orbital along the axis of Vzz holds 1.08 electrons, and the two across it 1.32 each on average. These counts move charge from anions to cations, so they compare only between sites with like neighbours, and to about 0.03 electron. In our tests such counts followed large changes of a gradient, but not always those of about 10%. In a few test crystals an s electron was worth about −19 mm/s of shift, and a p electron +1."]}, "run_times": {"this_property": ["r²SCAN+rVV10 single point with electric field gradients, 2 runs (10 atoms): 22 s (1,134 k-points) and 35 s (560 k-points) on 16 vCPUs.", "r²SCAN+rVV10 single point (10 atoms, 270 k-points): 42 s on 16 vCPUs (Intel Xeon).", "Together these used 26 vCPU-minutes."]}}